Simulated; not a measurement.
{"molecule": "SiMe(NCO)", "what": "The cross section and rate for the ionisation of (isocyanato)(methyl)silicon by electrons, with its polarisability, in the gas", "formula": "C2H3NOSi", "ligands": {"Me": "methyl", "NCO": "isocyanato"}, "about": "Each species is calculated as one molecule in vacuum, in its lowest form found. Molecules are chosen to fill series, and some have never been made.", "series": ["The ions of MMe(NCO), in the gas", "The ions of Si(NCO)X, in the gas", "The ions of SiMeX, in the gas", "The ions of SiMeₙ(NCO), in the gas", "The ions of SiMe₂₋ₙ(NCO)ₙ, in the gas"], "method": {"structure": "The lowest form found of the neutral, a singlet, from starts that the learned potential OrbMol-v2 proposed. It was relaxed in ωB97X-D3(BJ), in PySCF.", "cross_section": "The binary-encounter-Bethe (BEB) model of Kim and Rudd (Phys. Rev. A 50, 3954), a formula with no fitted constant, on the binding and kinetic energies of Hartree–Fock orbitals from PySCF 2.15.1. Those are in def2-TZVP. The level with the largest share (96%) of the orbital that ωB97X-D3(BJ)'s ion lacks is moved to ωB97M-V's vertical ionisation energy, as is any that lies above that, and the others keep Hartree–Fock's energies, which are often too deep. The rates depend strongly on those levels, so they're rougher than the peak. It's the total over all the ions that a collision gives, but leaves out excitation followed by autoionisation. Orbitals of like energies are listed together. Atoms beyond Ne have that basis uncontracted, and SBKJC core potentials, after Huo and Kim (Chem. Phys. Lett. 319, 576). Ionisation from those cores is left out.", "on_G₀W₀'s_levels": "The same sum, on ωB97X-D3(BJ)'s orbitals in that basis, with their binding energies from PySCF's G₀W₀ (density-fitted, by analytic continuation), and with no level moved. Each estimates a band of the photoelectron spectrum, without spin–orbit coupling, though beyond about 20 eV a real band often breaks up into satellites. Levels that DFT puts deeper than 40 eV only keep DFT's energies, and are marked so. A level's make-up is Löwdin's, in the free atoms' orbitals.", "dipole_and_polarisability": "ωB97M-V without its VV10 term, in PySCF, with all electrons in x2c-TZVPPall and diffuse functions. The polarisability is the electronic part alone, from the dipole in small static fields."}, "checks_against_measurements": ["On 13 measured peak cross sections of main-group molecules (etchants, CO2 and halides of Si, Ga, Ge and Sn), BEB on Hartree–Fock's levels is off by a mean of 1.54 Å² (20.6%), and it misses the limits that were set beforehand (20% in values, 50% in their differences, and 85% of those with the right sign). Its mean signed error is -9.8%, and its largest is 3.71 Å². Its differences between related molecules are 38% off, and 10 of the 11 that are clearly not zero have the right sign. On those 13, BEB on G₀W₀'s levels is off by 22.7%, and misses the limits too. On 7 more (alcohols, oxides of nitrogen and C2H2), which are too few to judge, the two are off by 12.5% and 20.6%, or 16.1% and 19.5% with a rough value for SiMe4.", "The rates, and the cross sections away from the peak, aren't checked.", "On 240 measured photoelectron bands up to 20 eV, of 50 small closed-shell molecules with no metal (matched in order), G₀W₀ is off by a mean of 0.24 eV (1.6%) and at most 1.0 eV, which passes the limit of 3% that was set beforehand. On 58 measured first bands of closed shells, many with heavy atoms, G₀W₀ is off by a mean of 0.15 eV (1.3%) and at most 0.5 eV, which passes the limit of 3% that was set beforehand. Radicals' aren't checked.", "On 16 measured polarisabilities (of hydrides, halides, three metallocenes and OsO4), ωB97M-V is off by a mean of 0.31 Å³ (3.6%), which passes the limit of 6% that was set beforehand, as do its trends. It had no case like this one, so this counts as unchecked."], "vertical_ionisation_energy_eV": {"ωB97M-V": 8.7, "PBE0-D3(BJ)": 8.55, "r²SCAN-D4": 8.42, "B2GP-PLYP-D3(BJ)": 8.62, "CCSD(T)": 8.79}, "Hartree–Fock_orbitals_[binding_eV,kinetic_eV,electrons]": [[8.9, 21.5, 2, "moved to the ionisation energy"], [12.5, 47.9, 2], [13.1, 46.6, 2], [14.3, 28.7, 2], [15.5, 24.9, 4], [17.8, 46.2, 4], [19.8, 66.2, 2], [21.8, 46.1, 2], [26.1, 31.4, 2], [34.1, 58.3, 2], [40.0, 75.2, 2], [307.7, 435.9, 4], [424.0, 601.8, 2], [561.0, 794.4, 2]], "BEB_cross_section_Å²": {"10 eV": 0.305, "12 eV": 0.765, "15 eV": 1.63, "20 eV": 3.67, "30 eV": 6.85, "50 eV": 9.51, "70 eV": 10.1, "100 eV": 9.91, "200 eV": 7.94, "500 eV": 4.7, "1000 eV": 2.86}, "its_peak": {"eV": 76, "Å²": 10.1}, "BEB_rate_coefficient_for_Maxwellian_electrons_m³_per_s": {"kT = 2 eV": {"value": 3.9e-16, "with_the_methods'_highest_and_lowest_ionisation_energies": [3.7e-16, 4.6e-16]}, "kT = 3 eV": {"value": 2.5e-15, "with_the_methods'_highest_and_lowest_ionisation_energies": [2.5e-15, 2.8e-15]}, "kT = 5 eV": {"value": 1.4e-14, "with_the_methods'_highest_and_lowest_ionisation_energies": [1.4e-14, 1.5e-14]}, "kT = 10 eV": {"value": 7.1e-14, "with_the_methods'_highest_and_lowest_ionisation_energies": [7e-14, 7.3e-14]}}, "on_G₀W₀'s_levels": {"G₀W₀_levels_[binding_eV,kinetic_eV,electrons,make-up]": [[8.9, 24.8, 2, "37% Si 3p, 28% Si 3s"], [11.7, 50.6, 2, "55% N 2p, 36% O 2p"], [12.1, 48.1, 2, "46% N 2p, 33% O 2p"], [13.4, 31.0, 2, "48% C 2p"], [14.6, 25.2, 4, "56% C 2p, 32% H 1s"], [16.1, 45.6, 4, "40% O 2p, 37% C 2p"], [17.4, 69.6, 2, "65% O 2p, 20% O 2s"], [19.4, 42.5, 2, "47% N 2p"], [22.9, 31.7, 2, "48% C 2s, 33% H 1s"], [28.9, 59.8, 2, "46% N 2s, 26% C 2p"], [34.1, 76.4, 2, "55% O 2s"], [281.3, 435.3, 4, "99% C 1s", "DFT's"], [392.6, 601.2, 2, "100% N 1s", "DFT's"], [524.4, 793.7, 2, "100% O 1s", "DFT's"]], "BEB_cross_section_Å²": {"10 eV": 0.229, "12 eV": 0.662, "15 eV": 1.74, "20 eV": 4.15, "30 eV": 7.69, "50 eV": 10.6, "70 eV": 11.2, "100 eV": 10.9, "200 eV": 8.71, "500 eV": 5.14, "1000 eV": 3.12}, "its_peak": {"eV": 74, "Å²": 11.2}, "BEB_rate_coefficient_for_Maxwellian_electrons_m³_per_s": {"kT = 2 eV": 3.6e-16, "kT = 3 eV": 2.6e-15, "kT = 5 eV": 1.6e-14, "kT = 10 eV": 7.8e-14}, "agreement": "Its first level, at 8.88 eV, is 2% above ωB97M-V's vertical ionisation energy. Its peak is 11% above that on Hartree–Fock's levels, and its rate at kT = 3 eV is 2% above theirs."}, "in_ωB97M-V": {"dipole_moment_D": 2.09, "mean_polarisability_Å³": 10.2}, "atoms_in_ωB97X-D3(BJ)_Å": "Si 0.000 0.000 0.000; C -1.317 -1.172 0.667; H -2.256 -0.627 0.819; H -1.012 -1.554 1.648; H -1.501 -2.016 -0.002; O 0.843 3.156 2.219; C 0.433 2.171 1.751; N -0.030 1.147 1.317", "run_times": ["ωB97X-D3(BJ) relaxations of a neutral species, with its vibrations, and its single points in four functionals and with spin–orbit coupling, and its ions at that structure, its Hartree–Fock orbitals and its dipole in small fields, in PySCF (8 atoms): 465 s on 4 vCPUs (AMD EPYC).", "ωB97X-D3(BJ) single points of a neutral and its cation, with the neutral's Hartree–Fock orbitals and G0W0 levels, in PySCF (8 atoms): 33 s on 4 vCPUs (Intel Xeon)."]}